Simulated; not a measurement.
{"formula": "Sr2Pt2Cu", "space_group": "Immm", "property": "phonon-limited electrical resistivity", "method": {"name": "Harmonic phonons and their coupling to the electrons by linear response in PBEsol, with spin–orbit coupling, and then the Boltzmann equation, whose result our own script scales to the converged plasma energy", "program": "dft", "known_error": "In our tests on 16 heavy metals it gave 0.6 to 1.3 times the measured resistivities, and typically 0.85 times."}, "notes": ["The mesh of phonons stands for a supercell 13 Å wide. The electrons' smearing of 0.4 eV, with which the phonons were calculated, can hide a weak charge-density wave. For the sums over the Fermi surface, the phonons and their coupling were interpolated onto a much denser mesh.", "The resistivity that is given without an axis is the inverse of the conductivity's mean over directions, the mean free path is a mean too, and the plasma energy a root mean square.", "In our tests on 19 superconductors, which were without spin–orbit coupling, λ in PBEsol missed the value inferred from experiment by a factor of 1.4 on average.", "It's in PBEsol since we don't run r²SCAN's linear response with spin–orbit coupling."], "caution": "Some of these results are doubtful; see the notes after them.", "structure": {"cell": {"a": 4.407, "b": 5.618, "c": 9.175}, "sites": [["Sr", "4i", 0, 0, 0.3064], ["Pt", "4g", 0, 0.2487, 0], ["Cu", "2b", 0, 0.5, 0.5]], "relaxed_in": "r²SCAN", "starting_structure": "a calculated one from the Alexandria database"}, "values": {"resistivity_300K_microohm_cm": 17, "resistivity_by_axis_300K_microohm_cm": {"a": 18, "b": 12, "c": 24}, "resistivity_rise_300K_percent_per_K": 0.34, "resistivity_77K_microohm_cm": 3.4, "resistivity_of_8nm_wire_along_best_of_three_axes_300K_microohm_cm": 25, "current_weighted_mean_free_path_300K_nm": 13, "drude_lifetime_300K_fs": 20, "electronic_thermal_conductivity_by_wiedemann_franz_300K_W_per_m_K": 44, "plasma_energy_eV": 3.8, "plasma_energy_by_axis_eV": {"a": 3.7, "b": 4.6, "c": 3.1}, "root_mean_square_fermi_speed_1e6_m_per_s": 0.58, "states_of_both_spins_at_fermi_level_per_eV_per_atom": 0.37, "electron_phonon_coupling_lambda": 0.22, "transport_electron_phonon_coupling": 0.22, "phonon_energy_below_which_half_of_the_transport_coupling_lies_meV": 10, "phonon_energy_below_which_half_of_the_resistivity_at_77K_lies_meV": 9.7}, "ground_state": {"method": "r²SCAN", "program": "dft", "energy_above_hull_meV_per_atom": 0, "magnetic_order": "none"}, "notes_on_the_results": {"notes": ["The values aren't for the structure given, but for the one to which it relaxes again in PBEsol without spin–orbit coupling, where its volume is 2.8% smaller.", "In μΩ cm, the resistivity is 1207 times the transport coupling, λ_tr, over the square of the plasma energy in eV, times 0.98 for how fully 300 K excites the phonons, and times 0.96 for the rest: the current favours the states that scatter least, and the bands change within kT of the Fermi level. The rise with temperature and the value at 77 K are by Ziman's formula, which at 77 K lay 10 to 80% above the full Boltzmann equation in our tests.", "The wire is a square one along b, the best of three directions at right angles, whose walls scatter every electron diffusely. Wires in other directions may differ: in our two tests on cubic metals, they gave up to 7% more in NiAl, and about twice as much in ReO₃.", "The mean free path isn't scaled to the converged plasma energy, and its convergence with the mesh for the Fermi surface wasn't checked. With an eighth of the points on the mesh for the Fermi surface, the resistivity comes out within 1%, and the wire's differs by under 1%. The full mesh's density of states is within 3% of the converged one. The phonons' own mesh wasn't refined. At q = (0, 0.5, 0.5) and q = (0.5, 0, 0.5) in the reciprocal axes of the cell that is given, where a distortion would double the primitive cell, the phonons are merely interpolated, so an instability there could be missed."]}, "run_times": {"this_property": ["PBEsol single point, 2 runs (5 atoms): 2 s (75 k-points) and 14 s (864 k-points) on 4 vCPUs.", "PBEsol relaxation (5 atoms, 320 k-points, 5 steps): 3 s on one H100 GPU.", "PBEsol+SOC DFPT electron–phonon coupling with its ground state, Boltzmann resistivity and Eliashberg equations (5 atoms, 432 k-points, 16-point q-mesh, 8,192-point fine k- and q-mesh): 91 min on 60 vCPUs (AMD EPYC).", "Together these used 91 vCPU-hours and 3 s of an H100."]}}